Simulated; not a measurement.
{"formula": "AgTaO3", "space_group": "Cmcm", "property": "relaxed structure and formation energy", "method": {"name": "r²SCAN", "program": "dft", "known_error": "On oxides and halides in our tests, it missed measured formation enthalpies by 0.07 eV per atom and volumes by 1% on average. Its competing phases and elements may have used one too. Put on one zero, their energies agreed within 0.13 meV per atom in nine of ten, but about one magnetic run in fifty ended in another state."}, "notes": ["A learned potential took the relaxation's first steps, and DFT finished it. No distortion of lower symmetry was looked for, except any that an order of spins or orbitals brings, so the crystal may be unstable against one.", "The values with spin–orbit coupling rest on a further run, with no atom moved. All the others leave it out.", "The hull is built from a list of measured and predicted phases of these elements, in the same method. Most of those were relaxed by a learned potential and then loosely by DFT, which in a few left the potential's cell as it was.", "In our tests the cohesive energies of 22 transition metals missed by 0.4 eV per atom on average, and a compound carries its elements' errors in proportion.", "A label such as Ag1 counts that element's sites, in the structure's order.", "The formation energy is relative to fcc Ag, bcc Ta and O₂ molecules.", "r²SCAN puts Cu's and Ag's filled d levels too high, so such a compound's gap is typically 0.8 to 1.5 eV too narrow, and can close."], "values": {"formation_energy_eV_per_atom": -2.231, "energy_above_hull_meV_per_atom": 0, "cohesive_energy_eV_per_atom": 6.1, "band_gap_eV": 2.16, "gap_is_direct": true, "least_direct_gap_eV": 2.16, "density_g_per_cm3": 9.23, "volume_Å3_per_atom": 12.12, "magnetic_order": "none", "formation_energy_with_spin_orbit_eV_per_atom": -2.225, "band_gap_with_spin_orbit_eV": 2.08, "least_direct_gap_with_spin_orbit_eV": 2.08, "dimensions_of_bonding": 3, "is_polar": false, "nearest_neighbours_Å": {"Ta–O": 1.99, "Ag–O": 2.44}, "neighbours": {"Ag1": "10 O at 2.58 to 2.92 Å [2 more O at 3.19 Å]", "Ag2": "12 O at 2.44 to 3.02 Å [distorted AgO₁₂ cuboctahedron]", "Ta": "6 O at 1.99 Å [TaO₆ octahedron]", "O1": "2 Ta at 1.99 Å (164° apart) and 4 Ag (2 at 2.58 and 2 at 2.98 Å)", "O2": "2 Ta at 1.99 Å (158° apart) and 3 Ag (1 at 2.44, 1 at 2.78 and 1 at 2.79 Å)", "O3": "2 Ta at 1.99 Å (164° apart) and 3 Ag (1 at 2.53, 1 at 2.65 and 1 at 2.92 Å)"}, "shortest_distances_of_other_pairs_Å": {"Ag–Ta": 3.38, "Ag–Ag": 3.91, "Ta–Ta": 3.91}, "lowest_mixture_of_other_formulas": [{"formula": "Ag2Ta4O11", "space_group": "R-3c", "share_of_atoms": 0.85, "formation_energy_eV_per_atom": -2.598, "structure_is_from": "the Materials Project"}, {"formula": "Ag2O", "space_group": "Pn-3m", "share_of_atoms": 0.15, "formation_energy_eV_per_atom": -0.148, "structure_is_from": "the Materials Project"}], "energy_above_that_mixture_meV_per_atom": 0}, "measured": ["Measured on AgTaO3 (perovskite type): density 9.244 g/cm³ (X-ray cell volume).", "Measured on TaAgO3 (R3c): volume 12.10 Å³/atom (diffraction)."], "structure": {"cell": {"a": 7.813, "b": 7.874, "c": 7.878}, "sites": [["Ag", "4c", 0, 0.0039, 0.25], ["Ag", "4c", 0, 0.5056, 0.25], ["Ta", "8d", 0.25, 0.25, 0], ["O", "8e", 0.2136, 0, 0], ["O", "8f", 0, 0.2845, 0.0337], ["O", "8g", 0.216, 0.7445, 0.25]], "relaxed_in": "r²SCAN", "before_relaxation": {"source": "a calculated one from the Open Quantum Materials Database", "space_group": "Cmcm", "cell": {"a": 7.825, "b": 7.916, "c": 7.874}, "sites": [["Ag", "4c", 0, 0.0033, 0.25], ["Ag", "4c", 0, 0.5052, 0.25], ["Ta", "8d", 0.25, 0.25, 0], ["O", "8e", 0.2186, 0, 0], ["O", "8f", 0, 0.2787, 0.0425], ["O", "8g", 0.2071, 0.7441, 0.25]]}}, "notes_on_the_results": {"notes": ["Through its 10 O, Ag1 shares faces with 3 Ag and 4 Ta, edges with 3 Ag and 4 Ta, and corners with 10 Ag. Through its 12 O, Ag2 shares faces with 5 Ag and 8 Ta, an edge with 1 Ag, and corners with 10 Ag. Through its 6 O, Ta shares faces with 6 Ag, edges with 2 Ag, and corners with 6 Ta (Ta–O–Ta 158 to 164°).", "Another structure of this formula, one from the Materials Project in space group R-3c, lies 1 meV per atom below the crystal, which counts as a tie, and has nearly the same volume.", "No moments survive from a start with parallel spins.", "The band gap is direct, at the zone-boundary point k = (0, 1, 0). Here k is in the reciprocal axes of the conventional cell."]}, "run_times": {"relaxation_and_ground_state": ["r²SCAN single point, 3 runs (20 atoms): from 10 s (32 k-points) to 13 s (150 k-points) on 4 vCPUs (AMD EPYC), summing to 34 s.", "r²SCAN relaxation (20 atoms, 32 k-points, 5 steps): 11 s on 4 vCPUs (AMD EPYC).", "r²SCAN single point with band energies (20 atoms, 32 k-points, bands at 70 k-points): 10 s on 16 vCPUs (AMD EPYC).", "r²SCAN single point with band energies, 2 runs (20 atoms, 32 k-points): 10 s (bands at 8 k-points) and 14 s (bands at 26 k-points) on 4 vCPUs (AMD EPYC).", "r²SCAN+SOC single point with band energies (20 atoms, 32 k-points, bands at 10 k-points): 10 s on 16 vCPUs (AMD EPYC).", "Together these used 9.9 vCPU-minutes."]}}